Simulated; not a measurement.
{"formula": "Sr2Ag2Al3", "space_group": "C2/m", "property": "relaxed structure and formation energy", "method": {"name": "r²SCAN", "program": "dft", "known_error": "On alloys and other crystals with few anions or none in our tests, it missed measured formation enthalpies by 0.05 eV per atom and volumes by 1.5% on average. Its competing phases and elements may have used any of our builds. Put on one zero, their energies agreed within 0.13 meV per atom in nine of ten, but about one magnetic run in fifty ended in another state."}, "notes": ["A learned potential took the relaxation's first steps, and DFT finished it. No distortion of lower symmetry was looked for, except any that an order of spins or orbitals brings, so the crystal may be unstable against one.", "The hull is built from a list of measured and predicted phases of these elements, in the same method. Most of those were relaxed by a learned potential and then loosely by DFT, which in a few left the potential's cell as it was.", "In our tests the cohesive energies of 22 transition metals missed by 0.4 eV per atom on average, and a compound carries its elements' errors in proportion.", "The states at the Fermi level are averaged over about 0.1 eV.", "A label such as Al1 counts that element's sites, in the structure's order.", "The formation energy is relative to fcc Sr (ferromagnetic in r²SCAN, unlike the real metal; the moments lower that metal by about 8 meV per Sr atom), fcc Ag and fcc Al.", "Our list of phases has no other structure of this formula, so none was compared."], "structure": {"cell": {"a": 11.671, "b": 4.378, "c": 7.792, "beta": 122.18}, "sites": [["Sr", "4i", 0.3676, 0, 0.2385], ["Ag", "4i", 0.3683, 0, 0.7977], ["Al", "2a", 0, 0, 0], ["Al", "4i", 0.1523, 0, 0.4297]], "relaxed_in": "r²SCAN", "before_relaxation": {"source": "a calculated one from the Alexandria database", "space_group": "C2/m", "cell": {"a": 11.711, "b": 4.407, "c": 7.792, "beta": 121.69}, "sites": [["Sr", "4i", 0.3661, 0, 0.2376], ["Ag", "4i", 0.3681, 0, 0.7956], ["Al", "2a", 0, 0, 0], ["Al", "4i", 0.1482, 0, 0.4309]]}}, "values": {"formation_energy_eV_per_atom": -0.255, "energy_above_hull_meV_per_atom": 44, "cohesive_energy_eV_per_atom": 3.13, "band_gap_eV": 0.0, "states_at_fermi_level_per_eV_per_atom": 0.42, "unenhanced_sommerfeld_coefficient_mJ_per_K2_per_mol_of_atoms": 1.0, "density_g_per_cm3": 4.65, "volume_Å3_per_atom": 24.07, "magnetic_order": "none", "dimensions_of_bonding": 3, "is_polar": false, "nearest_neighbours_Å": {"Ag–Al": 2.62, "Sr–Ag": 3.24}, "neighbours": {"Sr": "4 Ag (1 at 3.24, 2 at 3.41 and 1 at 3.44 Å), 8 Al at 3.49 to 3.70 Å and 3 Sr (1 at 3.57 and 2 at 3.91 Å)", "Ag": "5 Al (1 at 2.62, 2 at 2.66 and 2 at 2.74 Å), 1 Ag at 3.01 Å and 4 Sr (1 at 3.24, 2 at 3.41 and 1 at 3.44 Å)", "Al1": "4 Ag at 2.66 Å, 2 Al at 2.83 Å and 6 Sr (2 at 3.66 and 4 at 3.70 Å) [icosahedron]", "Al2": "3 Ag (1 at 2.62 and 2 at 2.74 Å), 3 Al (1 at 2.83 and 2 at 2.92 Å) and 5 Sr (2 at 3.49, 1 at 3.54 and 2 at 3.57 Å)"}, "lowest_mixture_of_other_formulas": [{"formula": "SrAg2Al3", "space_group": "P6/mmm", "share_of_atoms": 0.514, "formation_energy_eV_per_atom": -0.302, "structure_is_from": "Alexandria"}, {"formula": "SrAl2", "space_group": "Imma", "share_of_atoms": 0.257, "formation_energy_eV_per_atom": -0.3, "structure_is_from": "the Materials Project"}, {"formula": "SrAg", "space_group": "Pnma", "share_of_atoms": 0.229, "formation_energy_eV_per_atom": -0.289, "structure_is_from": "the Materials Project"}], "energy_above_that_mixture_meV_per_atom": 44}, "notes_on_the_results": {"notes": ["No moments survive from a start with parallel spins."]}, "run_times": {"relaxation_and_ground_state": ["The learned potential PET-MAD, first guess at the structure, which DFT may not use (7 atoms): 21 s on 4 vCPUs (AMD EPYC).", "r²SCAN single point, 3 runs (7 atoms): from 11 s (192 k-points, light settings) to 14 s (192 k-points, spin-polarised, light settings) on 4 vCPUs (AMD EPYC), summing to 38 s.", "r²SCAN single point (7 atoms, 540 k-points): 7 s on 16 vCPUs (AMD EPYC).", "r²SCAN relaxation, 2 runs (7 atoms): 11 s (240 k-points, 5 steps) and 13 s (540 k-points, 4 steps) on 16 vCPUs (AMD EPYC).", "r²SCAN single point with band energies (7 atoms, 288 k-points, bands at 377 k-points): 9 s on 16 vCPUs (AMD EPYC).", "Together these used 15 vCPU-minutes."]}}